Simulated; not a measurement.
{"formula": "TlCuMnS2", "space_group": "I-4m2", "property": "relaxed structure and formation energy", "method": {"name": "r²SCAN", "program": "our DFT code", "known_error": "On compounds other than oxides and halides in our tests, it missed measured formation enthalpies by 0.06 eV per atom and volumes by 1.6% on average. Its competing phases and elements may have used any of our builds. Put on one zero, their energies agreed within 0.13 meV per atom in nine of ten, but about one magnetic run in fifty ended in another state."}, "notes": ["A learned potential took the relaxation's first steps, and DFT finished it. No distortion of lower symmetry was looked for, except any that an order of spins or orbitals brings, so the crystal may be unstable against one.", "The values with spin–orbit coupling rest on a further run, with no atom moved and the spins started along c. All the others leave it out. In our tests on six compounds, our DFT code and VASP differed by 0.01 eV per atom on average in the coupling's effect on the formation energy.", "The hull is built from a list of measured and predicted phases of these elements, in the same method. Most of those were relaxed by a learned potential and then loosely by DFT, which in a few left the potential's cell as it was.", "In our tests the cohesive energies of 22 transition metals missed by 0.4 eV per atom on average, and a compound carries its elements' errors in proportion.", "Without spin–orbit coupling, which lowers free atoms of Tl, Pb, Bi and Po, the cohesive energy is too high.", "Our list of phases has no other structure of this formula, so none was compared.", "Its gap is called direct or indirect in the zone of the magnetic cell, which is twice as large as the crystal's primitive cell and folds its bands.", "With spin–orbit coupling a gap in r²SCAN is usually too narrow, so it needn't be nearer the real one than the gap without.", "r²SCAN can choose the wrong magnetic order, or give one to a crystal that really has none."], "caution": "Some of these results are doubtful; see the notes after them.", "values": {"formation_energy_eV_per_atom": -0.676, "energy_above_hull_meV_per_atom": 0, "cohesive_energy_eV_per_atom": 3.7, "band_gap_eV": 1.37, "gap_is_direct": false, "least_direct_gap_eV": 1.52, "density_g_per_cm3": 6.24, "volume_Å3_per_atom": 20.59, "magnetic_order": "antiferromagnetic", "kind_of_order_is_decided_in_this_method": true, "net_moment_μB_per_formula_unit": 0.0, "formation_energy_with_spin_orbit_eV_per_atom": -0.644, "band_gap_with_spin_orbit_eV": 1.19, "dimensions_of_bonding": 3, "is_polar": false, "nearest_neighbours_Å": {"Cu–S": 2.39, "Mn–S": 2.39, "Tl–S": 3.41}, "neighbours": {"Tl": "8 S at 3.41 Å [TlS₈ cube]", "Cu": "4 S at 2.39 Å and 4 Mn at 2.78 Å [CuS₄ tetrahedron]", "Mn": "4 S at 2.39 Å and 4 Cu at 2.78 Å [MnS₄ tetrahedron]", "S": "2 Cu at 2.39 Å, 2 Mn at 2.39 Å and 4 Tl at 3.41 Å"}, "shortest_distances_of_other_pairs_Å": {"Tl–Cu": 3.86, "Tl–Mn": 3.86, "Tl–Tl": 3.93, "Cu–Cu": 3.93, "Mn–Mn": 3.93}, "lowest_mixture_of_other_formulas": [{"formula": "TlCuS", "space_group": "Pnma", "share_of_atoms": 0.6, "formation_energy_eV_per_atom": -0.359, "structure_is_by_analogy": true}, {"formula": "MnS", "space_group": "F-43m", "share_of_atoms": 0.4, "formation_energy_eV_per_atom": -1.12, "structure_is_from": "the Materials Project"}], "energy_above_that_mixture_meV_per_atom": -13}, "structure": {"cell": {"a": 3.934, "c": 13.306}, "sites": [["Tl", "2a", 0, 0, 0], ["Cu", "2c", 0, 0.5, 0.25], ["Mn", "2d", 0, 0.5, 0.75], ["S", "4e", 0, 0, 0.3519]], "relaxed_in": "r²SCAN", "before_relaxation": {"source": "a calculated one, made by putting other elements into a structure from the Materials Project or the Crystallography Open Database and relaxing it with the learned potential PET-OMat", "space_group": "I-4m2", "cell": {"a": 3.966, "c": 13.37}, "sites": [["Tl", "2a", 0, 0, 0], ["Cu", "2c", 0, 0.5, 0.25], ["Mn", "2d", 0, 0.5, 0.75], ["S", "4e", 0, 0, 0.3527]]}}, "notes_on_the_results": {"notes": ["Through its 8 S, Tl shares faces with 4 Tl, edges with 4 Tl, 4 Cu and 4 Mn, and corners with 8 Cu and 8 Mn. Through its 4 S, Cu shares edges with 4 Tl and 4 Mn, and corners with 8 Tl and 4 Cu (Cu–S–Cu 111°). Through its 4 S, Mn shares edges with 4 Tl and 4 Cu, and corners with 8 Tl and 4 Mn (Mn–S–Mn 111°).", "The formation energy is relative to hcp Tl, fcc Cu, antiferromagnetic δ-Mn (lower in r²SCAN than its usual form) and orthorhombic S₈.", "The MnS in the mixture lies 45 meV per atom below its usual form, which is in space group Fm-3m (COD 9008675).", "The relaxed crystal is itself among the listed phases, one built by analogy with a form of TlCuMnSe₂.", "Without a U, the gap in r²SCAN of a compound with moments on an open d shell can be several times too narrow."]}, "run_times": {"relaxation_and_ground_state": ["The learned potential PET-OMat, first guess at the structure, which DFT may not use (5 atoms): 9 s on 4 vCPUs (Intel Xeon).", "Our DFT code, r²SCAN single point, 8 runs (spin-polarised): from 5 s (5 atoms, 100 k-points) to 20 s (10 atoms, 100 k-points, light settings) on 4 vCPUs, summing to 86 s.", "Our DFT code, r²SCAN relaxation, 4 runs (spin-polarised): from 19 s (5 atoms, 400 k-points, 2 steps) to 39 s (10 atoms, 200 k-points, 2 steps) on 4 vCPUs (Intel Xeon), summing to 1.7 min.", "Our DFT code, r²SCAN single point with band energies, 3 runs (10 atoms, spin-polarised): from 9 s (36 k-points, bands at 12 k-points) to 32 s (200 k-points, bands at 59 k-points) on 4 vCPUs, summing to 64 s.", "Our DFT code, r²SCAN+SOC single point with band energies, 2 runs (10 atoms, 36 k-points): 89 s (bands at 12 k-points) and 16 min (with a search for the band edges over many further k-points) on 4 vCPUs (Intel Xeon).", "Together these used 89 vCPU-minutes."]}}